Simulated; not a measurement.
{"formula": "NbAu", "space_group": "Cmme", "property": "surface energy and work function", "of": {"face": "(1 1 0)", "termination": "half a plane of NbAu, with NbAu at 1.40 Å beneath it as cut"}, "method": {"name": "r²SCAN on a slab", "program": "dft", "known_error": "In our r²SCAN tests, work functions were 0.2 eV too low on average and up to 0.7 (37 faces of 16 crystals), and five elements' mean surface energies within 21% of measurement; compounds' are untested."}, "notes": ["The surface stress is rough: in our test on one face of a metal, it went from 0.8 to 1.9 N/m with the mesh and the thickness.", "The cut leaves half of one plane on each side, and a face that ends in a whole plane can have very different values.", "The slab is bare and stoichiometric. A learned potential (PET-OMat) chose its cut and starting positions, from which r²SCAN relaxed it. A reconstruction may have been missed, and no other thickness was tried.", "The values leave out spin–orbit coupling."], "structure": {"cell": {"a": 3.684, "b": 4.31, "c": 8.896}, "sites": [["Nb", "4g", 0, 0.25, 0.1273], ["Au", "4g", 0, 0.25, 0.6296]], "relaxed_in": "r²SCAN", "starting_structure": "a calculated one from the Alexandria database", "slab": {"atoms": 48, "thickness_A": 16.8, "surface_cell": {"a": 2.83, "b": 17.79, "gamma": 90.0}}}, "values": {"surface_energy_J_per_m2": 1.79, "work_function_eV": 4.33, "tensile_surface_stress_averaged_over_directions_N_per_m": 2.4, "outer_atoms_move_out_from_slab_middle_A": {"Nb": -0.39, "Au": -0.07}}, "ground_state": {"method": "r²SCAN", "program": "dft", "energy_above_hull_meV_per_atom": 41, "magnetic_order": "none"}, "notes_on_the_results": {"notes": ["The cut breaks 15.9 Au–Au (2.83 to 3.16 Å), 15.9 Nb–Au (2.84 to 3.05 Å) and 15.9 Nb–Nb (2.83 to 3.13 Å) bonds per nm², for the two new faces together.", "Another cut of this face gives 1.77 J/m²."]}, "run_times": {"this_property": ["The learned potential PET-OMat, first guess at the structure, which DFT may not use (4 atoms): 6 s on 4 vCPUs (AMD EPYC).", "The learned potential PET-OMat, screening and relaxations of candidate slabs, 3 runs (at most 112 atoms): from 33 s (1 face) to 76 s (13 faces) on 16 vCPUs, summing to 2.4 min.", "r²SCAN relaxation in a fixed cell (8 atoms, 169 k-points, cell with vacuum, 4 steps): 17 s on 4 vCPUs (Intel Xeon 6975P-C).", "r²SCAN single point, 2 runs: 15 s (4 atoms, 3,200 k-points) and 21 s (8 atoms, 400 k-points, cell with vacuum) on 4 vCPUs (AMD EPYC 9R45).", "r²SCAN relaxation in a fixed cell, 4 runs (cell with vacuum): from 39 s (24 atoms, 52 k-points, 6 steps) to 1.9 min (48 atoms, 39 k-points, 5 steps) on 16 vCPUs, summing to 4.8 min.", "r²SCAN single point, 5 runs: from 16 s (8 atoms, 1,920 k-points) to 1.8 min (24 atoms, 140 k-points, cell with vacuum) on 16 vCPUs, summing to 6.0 min.", "r²SCAN single point, 2 runs (4 atoms): 55 s (3,360 k-points) and 82 s (3,000 k-points) on 4 vCPUs (Intel Xeon).", "Together these used 3.7 vCPU-hours.", "These runs were for 5 cuts of its faces together."]}}